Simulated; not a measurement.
{"formula": "Ca2Ir2O7", "space_group": "Fd-3m", "property": "surface energy and work function", "of": {"face": "(1 0 0)", "terminations": ["5 O, with O at 0.54 Å beneath it as cut", "O, with Ca2Ir2 at 0.74 Å beneath it as cut"]}, "method": {"name": "r²SCAN on a slab", "program": "dft"}, "notes": ["The cut breaks 19.3 Ca–O (2.21 to 2.56 Å) and 7.7 Ir–O (1.95 Å) bonds per nm², for the two new faces together.", "The slab's two sides differ, so its energy and stress are their means, and any pair of numbers is in the order of the terminations.", "The slab is bare and stoichiometric. A learned potential (PET-OMat) chose its cut and starting positions, from which r²SCAN relaxed it, with its middle held.", "The values leave out spin–orbit coupling.", "The remaining notes are on the crystal's structure and ground state.", "Without a U, r²SCAN can turn an insulating oxide or halide with moments into a metal.", "r²SCAN can give a metal moments that are too large, or that the real one lacks, and can choose the wrong order."], "caution": "Some of these results are doubtful; see the notes after them.", "structure": {"origin_choice": 2, "cell": {"a": 10.189}, "sites": [["Ca", "16c", 0, 0, 0], ["Ir", "16d", 0.5, 0.5, 0.5], ["O", "8a", 0.125, 0.125, 0.125], ["O", "48f", 0.4279, 0.125, 0.125]], "relaxed_in": "r²SCAN", "starting_structure": "a calculated one from the Alexandria database", "slab": {"atoms": 44, "thickness_A": 10.2, "surface_cell": {"a": 7.21, "b": 7.2, "gamma": 90.0}}}, "values": {"mean_surface_energy_J_per_m2": null, "work_function_eV": null}, "ground_state": {"method": "r²SCAN", "program": "dft", "energy_above_hull_meV_per_atom": 0, "magnetic_order": "ferromagnetic"}, "notes_on_the_results": {"notes": ["The slab, or the cell that it's set against, may not have kept the crystal's state of spins and orbitals. So its figures are unreliable, and none is given as a value.", "The remaining notes are on the crystal's structure and ground state.", "The moments vanish in a run with spin–orbit coupling, so the magnetic order that is given may exist only without it."], "on_the_method": {"known_error": "None applies, since it gives no value."}}, "run_times": {"this_property": ["The learned potential PET-OMat, first guess at the structure, which DFT may not use (22 atoms): 8 s on 4 vCPUs (Intel Xeon).", "The learned potential PET-OMat, screening and relaxations of candidate slabs, 4 runs: from 94 s (at most 96 atoms, 1 face) to 2.7 min (at most 96 atoms, 4 faces) on 16 vCPUs, summing to 9.1 min.", "r²SCAN relaxation in a fixed cell (44 atoms, 25 k-points, spin-polarised, cell with vacuum, 6 steps): 7 s on one H100 GPU.", "r²SCAN relaxation in a fixed cell, 5 runs (spin-polarised, cell with vacuum): from 2.6 min (44 atoms, 25 k-points, 6 steps) to 9.8 min (44 atoms, 25 k-points, 12 steps) on 16 vCPUs (Intel Xeon), summing to 30 min.", "r²SCAN single point, 2 runs (spin-polarised): 4.0 min (44 atoms, 64 k-points, cell with vacuum) and 4.3 min (22 atoms, 768 k-points) on 4 vCPUs.", "r²SCAN single point, 7 runs (spin-polarised): from 3.2 min (44 atoms, 64 k-points, cell with vacuum) to 11 min (66 atoms, 48 k-points, cell with vacuum) on 16 vCPUs (Intel Xeon), summing to 47 min.", "Together these used 23 vCPU-hours and 7 s of an H100.", "These runs were for 6 cuts of its faces together."]}}